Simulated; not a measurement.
{"formula": "Bi2Se3", "space_group": "C2/m", "property": "one free layer's structure and bands, and the energy to peel it off the crystal", "method": {"name": "r²SCAN+rVV10, with HSE06 for the gap that is marked so", "program": "dft", "known_error": "In our tests its exfoliation energies lay within the wide scatter of measurements for three crystals and 35% under the one measurement for a fourth, the gaps of 11 monolayers were on average a fifth narrower than tunnelling spectra give on a substrate (which itself narrows them), and the ionisation energies of three dichalcogenides were within 0.15 eV of the usual values on a substrate, so that with the narrow gaps their affinities came out 0.4 to 0.6 eV too large, while wide-gap BN's ionisation energy was 1.5 eV too small. Those tests were all without HSE06."}, "notes": ["X lies along the layer's a, and Y along its b.", "The layer's other figures leave out spin–orbit coupling.", "The layer was relaxed with about 14 Å of vacuum between its images, keeping its symmetry, and wasn't tested for distortions or unstable vibrations. Its cell is converged to about 0.3% by its stress, with any steps made between relaxations in fixed cells.", "The space group and the ground state are the bulk crystal's, as are the sizes of the errors in the later notes, though their warnings about the method hold for the layer too.", "The remaining notes are on the crystal's structure and ground state.", "A crystal with this formula and space group has been made, but this one began from another, predicted structure, and needn't have the same arrangement of atoms.", "The ground state's two gaps alone don't show whether spin–orbit coupling has inverted the bands.", "Without spin–orbit coupling, the gap in r²SCAN+rVV10 of a compound of Pb, Bi or Po can be far wider than the real one, as it is in PbTe and Bi₂Te₃.", "With spin–orbit coupling a gap in r²SCAN+rVV10 is usually too narrow, unless the bands are inverted, so it needn't be nearer the real one than the gap without."], "caution": "Some of these results are doubtful; see the notes after them.", "values": {"exfoliation_energy_meV_per_Å2": 23.5, "exfoliation_energy_meV_per_atom": 96, "layer_band_gap_eV": 1.48, "layer_gap_is_direct": null, "layer_least_direct_gap_eV": 1.52, "layer_least_direct_gap_at": "Y", "layer_band_gap_hse06_eV": 1.74, "layer_band_gap_with_spin_orbit_eV": 0.88, "layer_ionisation_energy_eV": 5.82, "layer_electron_affinity_eV": 4.33, "layer_magnetic_order": "none", "layer_thickness_between_outermost_nuclei_Å": 6.3, "layer_strain_when_freed_percent": {"least": 0.3, "greatest": 0.8}, "layer_spacing_in_the_crystal_Å": 7.28, "shortest_contact_between_layers_Å": 3.59}, "structure": {"free_layer": {"layer_group_in_its_standard_setting": "p2_1/m11", "cell": {"a": 4.124, "b": 10.018, "gamma": 90.0}, "columns": ["element", "x", "y", "height_Å"], "atoms": [["Bi", 0.25, 0.0193, -1.939], ["Bi", 0.75, 0.3571, -0.857], ["Bi", 0.25, 0.6429, 0.857], ["Bi", 0.75, 0.9807, 1.939], ["Se", 0.75, 0.1641, -3.151], ["Se", 0.25, 0.527, -1.794], ["Se", 0.75, 0.8362, -0.341], ["Se", 0.25, 0.1638, 0.341], ["Se", 0.75, 0.473, 1.794], ["Se", 0.25, 0.8359, 3.151]], "relaxed_in": "r²SCAN+rVV10"}, "bulk_crystal": {"cell": {"a": 14.631, "b": 4.113, "c": 9.936, "beta": 95.4}, "sites": [["Bi", "4i", 0.1193, 0, 0.472], ["Bi", "4i", 0.3125, 0, 0.8677], ["Se", "4i", 0.1261, 0, 0.9515], ["Se", "4i", 0.273, 0, 0.3394], ["Se", "4i", 0.4671, 0, 0.6913]], "relaxed_in": "r²SCAN+rVV10", "starting_structure": "a calculated one from the Open Quantum Materials Database"}}, "ground_state": {"method": "r²SCAN+rVV10", "program": "dft", "energy_above_hull_meV_per_atom": 33, "magnetic_order": "none"}, "notes_on_the_results": {"notes": ["The layer's gap comes out indirect, with its valence top at a point 0.3 of the way from Γ to X and its conduction bottom at Y, but by under 0.1 eV, too little for the method to settle.", "In HSE06, by the DFT code, at the same positions and without spin–orbit coupling, the layer's gap is 1.74 eV, direct or nearly so. The crystal's gap in HSE06 is 1.36 eV.", "In the DFT code's r²SCAN+rVV10, the layer's gap is 0.88 eV with spin–orbit coupling and 1.48 eV without.", "The shortest contact between the crystal's layers is Bi–Bi, which may be partly a chemical bond, unlike those in the van der Waals crystals of our tests.", "The remaining notes are on the crystal's structure and ground state.", "The crystal lies 33 meV per atom above another structure of this formula, a measured one (COD 9011965) in space group R-3m."]}, "run_times": {"this_property": ["r²SCAN+rVV10 single point, 15 runs (10 atoms): from 12 s (8 k-points, cell with vacuum) to 33 s (72 k-points) on 4 vCPUs (AMD EPYC), summing to 5.5 min.", "r²SCAN+rVV10 single point (10 atoms, 72 k-points): 8 s on 16 vCPUs (AMD EPYC).", "r²SCAN+rVV10 relaxation in a fixed cell, 4 runs (10 atoms, 18 k-points, cell with vacuum): from 9 s to 17 s (both of those: 7 steps) on 16 vCPUs (AMD EPYC), summing to 49 s.", "r²SCAN+rVV10 single point with band energies, 4 runs (10 atoms, cell with vacuum): from 8 s (12 k-points, bands at 19 k-points) to 17 s (18 k-points, bands at 42 k-points) on 16 vCPUs (AMD EPYC), summing to 47 s.", "HSE06 single point with band energies (10 atoms, 10 k-points, bands at 4 k-points, cell with vacuum): 18 s on 32 vCPUs (AMD EPYC).", "HSE06 single point with band energies (10 atoms, 60 k-points, bands at 6 k-points): 32 s on 16 vCPUs (AMD EPYC).", "r²SCAN+rVV10+SOC single point with band energies, 2 runs (10 atoms, 8 k-points, cell with vacuum): 14 s (with a search for the band edges over many further k-points) and 26 s (bands at 14 k-points) on 16 vCPUs (AMD EPYC).", "Together these used 78 vCPU-minutes."]}}